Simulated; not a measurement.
{"formula": "LaPd2In2", "space_group": "P2_1/m", "property": "relaxed structure and formation energy", "method": {"name": "r²SCAN", "program": "dft", "known_error": "On alloys and other crystals with few anions or none in our tests, it missed measured formation enthalpies by 0.05 eV per atom and volumes by 1.5% on average. Its competing phases and elements may have used any of our builds. Put on one zero, their energies agreed within 0.13 meV per atom in nine of ten, but about one magnetic run in fifty ended in another state."}, "notes": ["A learned potential took the relaxation's first steps, and DFT finished it. No distortion of lower symmetry was looked for, except any that an order of spins or orbitals brings, so the crystal may be unstable against one.", "The hull is built from a list of measured and predicted phases of these elements, in the same method. Most of those were relaxed by a learned potential and then loosely by DFT, which in a few left the potential's cell as it was.", "In our tests the cohesive energies of 22 transition metals missed by 0.4 eV per atom on average, and a compound carries its elements' errors in proportion.", "The states at the Fermi level are averaged over about 0.1 eV.", "A label such as Pd1 counts that element's sites, in the structure's order.", "The formation energy is relative to double hcp La, fcc Pd (ferromagnetic in r²SCAN, unlike the real metal; the moments lower that metal by about 10 meV per Pd atom) and tetragonal In."], "caution": "Some of these results are doubtful; see the notes after them.", "values": {"formation_energy_eV_per_atom": -0.77, "energy_above_hull_meV_per_atom": 28, "cohesive_energy_eV_per_atom": 4.16, "band_gap_eV": 0.0, "states_at_fermi_level_per_eV_per_atom": 0.51, "unenhanced_sommerfeld_coefficient_mJ_per_K2_per_mol_of_atoms": 1.21, "density_g_per_cm3": 8.4, "volume_Å3_per_atom": 22.97, "magnetic_order": "none", "dimensions_of_bonding": 3, "is_polar": false, "nearest_neighbours_Å": {"Pd–In": 2.62, "La–Pd": 2.94}, "neighbours": {"La": "5 Pd (1 at 2.94, 2 at 3.34 and 2 at 3.38 Å) and 9 In at 3.50 to 3.68 Å", "Pd1": "5 In (1 at 2.62, 3 at 2.72 and 1 at 2.75 Å) and 2 La at 3.38 Å", "Pd2": "4 In (1 at 2.68, 1 at 2.69 and 2 at 2.73 Å), 2 Pd at 2.87 Å and 3 La (1 at 2.94 and 2 at 3.34 Å)", "In1": "5 Pd at 2.62 to 2.73 Å, 5 La (2 at 3.56, 1 at 3.57 and 2 at 3.68 Å) and 2 In at 3.63 Å", "In2": "4 Pd (3 at 2.72 and 1 at 2.75 Å), 2 In at 3.17 Å and 4 La (2 at 3.50, 1 at 3.55 and 1 at 3.67 Å) [2 more In at 3.63 Å]"}, "lowest_mixture_of_other_formulas": [{"formula": "La2Pd3In4", "space_group": "Pnma", "share_of_atoms": 0.6, "formation_energy_eV_per_atom": -0.801, "structure_is_from": "OQMD"}, {"formula": "LaPd3In2", "space_group": "Pnma", "share_of_atoms": 0.4, "formation_energy_eV_per_atom": -0.795, "structure_is_by_analogy": true}], "energy_above_that_mixture_meV_per_atom": 28}, "structure": {"cell": {"a": 4.896, "b": 4.705, "c": 10.039, "beta": 96.64}, "sites": [["La", "2e", 0.2602, 0.25, 0.2614], ["Pd", "2e", 0.1837, 0.25, 0.8726], ["Pd", "2e", 0.6676, 0.25, 0.5011], ["In", "2e", 0.1923, 0.25, 0.612], ["In", "2e", 0.7163, 0.25, 0.9957]], "relaxed_in": "r²SCAN", "before_relaxation": {"source": "a calculated one from the Alexandria database", "space_group": "P2_1/m", "cell": {"a": 5.225, "b": 4.811, "c": 9.409, "beta": 101.51}, "sites": [["La", "2e", 0.2179, 0.25, 0.2645], ["Pd", "2e", 0.1163, 0.25, 0.8977], ["Pd", "2e", 0.6752, 0.25, 0.5157], ["In", "2e", 0.2185, 0.25, 0.6257], ["In", "2e", 0.6536, 0.25, 0.9814]]}}, "notes_on_the_results": {"notes": ["The crystal's relaxation moved far from the starting structure.", "Learned potentials relaxed some other structures of this formula and put them higher, and DFT didn't calculate them, so one may still be lower.", "No lower state came from starting with parallel spins."]}, "run_times": {"relaxation_and_ground_state": ["The learned potential PET-MAD, first guess at the structure, which DFT may not use (10 atoms): 11 s on 4 vCPUs (AMD EPYC).", "r²SCAN single point, 5 runs (10 atoms): from 13 s (144 k-points, spin-polarised, light settings) to 69 s (384 k-points) on 4 vCPUs, summing to 2.7 min.", "r²SCAN relaxation, 2 runs (10 atoms): 46 s (180 k-points, 9 steps) and 91 s (168 k-points, 5 steps) on 4 vCPUs.", "r²SCAN single point with band energies (10 atoms, 192 k-points, bands at 291 k-points): 1.7 min on 4 vCPUs (Intel Xeon Platinum 8259CL).", "Together these used 27 vCPU-minutes."]}}